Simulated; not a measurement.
{"formula": "YAgBi2", "space_group": "P4/nmm", "property": "surface energy and work function", "of": {"face": "(1 0 0)", "termination": "YAgBi2, with YAgBi2 at 2.23 Å beneath it as cut"}, "method": {"name": "r²SCAN+rVV10 on a slab", "program": "dft", "known_error": "In our r²SCAN tests, work functions were 0.2 eV too low on average and up to 0.7 (37 faces of 16 crystals), and five elements' mean surface energies within 21% of measurement; compounds' are untested."}, "notes": ["The surface stress is rough: in our test on one face of a metal, it went from 0.8 to 1.9 N/m with the mesh and the thickness.", "The slab is bare and stoichiometric. A learned potential (PET-OMat) chose its cut and starting positions, from which r²SCAN+rVV10 relaxed it. A reconstruction may have been missed, and no other thickness was tried.", "The values leave out spin–orbit coupling."], "structure": {"origin_choice": 2, "cell": {"a": 4.46, "c": 10.436}, "sites": [["Y", "2c", 0.25, 0.25, 0.2556], ["Ag", "2a", 0.75, 0.25, 0], ["Bi", "2b", 0.75, 0.25, 0.5], ["Bi", "2c", 0.25, 0.25, 0.8135]], "relaxed_in": "r²SCAN+rVV10", "starting_structure": "a calculated one, made by putting other elements into a structure from the Materials Project or the Crystallography Open Database and relaxing it with the learned potential PET-OMat", "slab": {"atoms": 24, "thickness_A": 13.4, "surface_cell": {"a": 4.46, "b": 10.44, "gamma": 90.0}}}, "values": {"surface_energy_J_per_m2": 0.96, "work_function_eV": 4.16, "tensile_surface_stress_averaged_over_directions_N_per_m": 1.0, "outer_atoms_move_out_from_slab_middle_A": {"Y": -0.38, "Ag": -0.47, "Bi": 0.31}}, "ground_state": {"method": "r²SCAN+rVV10", "program": "dft", "energy_above_hull_meV_per_atom": 36, "magnetic_order": "none"}, "notes_on_the_results": {"notes": ["The cut breaks 12.9 Y–Bi (3.24 to 3.39 Å), 4.3 Ag–Ag (3.15 Å), 4.3 Ag–Bi (2.96 Å), 4.3 Bi–Bi (3.15 Å) and 4.3 Y–Ag (3.48 Å) bonds per nm², for the two new faces together.", "The remaining notes are on the crystal's structure and ground state.", "Spin–orbit coupling takes the ground state's density of states at the Fermi level from 0.36 to 0.28 per eV per atom."]}, "run_times": {"this_property": ["The learned potential PET-OMat, first guess at the structure, which DFT may not use (8 atoms): 8 s on 4 vCPUs (Intel Xeon).", "The learned potential PET-OMat, screening and relaxations of candidate slabs, 3 runs (at most 112 atoms): from 32 s (1 face) to 4.2 min (13 faces) on 16 vCPUs, summing to 5.3 min.", "r²SCAN+rVV10 relaxation in a fixed cell (16 atoms, 81 k-points, cell with vacuum, 5 steps): 5 s on one H100 GPU.", "r²SCAN+rVV10 relaxation in a fixed cell (32 atoms, 45 k-points, cell with vacuum, 6 steps): 41 s on 16 vCPUs (AMD EPYC).", "r²SCAN+rVV10 single point, 3 runs: from 44 s (8 atoms, 1,183 k-points) to 2.1 min (16 atoms, 637 k-points) on 4 vCPUs, summing to 4.1 min.", "r²SCAN+rVV10 single point (32 atoms, 91 k-points, cell with vacuum): 51 s on 16 vCPUs (AMD EPYC).", "r²SCAN+rVV10 relaxation in a fixed cell, 2 runs (24 atoms, 36 k-points, cell with vacuum): 23 s (5 steps) and 47 s (7 steps) on 16 vCPUs (AMD EPYC).", "r²SCAN+rVV10 single point, 4 runs: from 11 s (8 atoms, 1,040 k-points) to 83 s (24 atoms, 65 k-points, cell with vacuum) on 16 vCPUs, summing to 2.3 min.", "Together these used 3.0 vCPU-hours and 5 s of an H100.", "These runs were for 4 cuts of its faces together."]}}